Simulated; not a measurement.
{"property": "capture of carriers at a defect's level", "host": "wurtzite GaN", "formula": "GaN", "space_group": "P6_3mc", "defect": "Al on a site of Ga next to an interstitial F", "symbol": "Al_Ga–F_i", "level": "(0/-1)", "series": ["Capture at the levels of Al_Ga–F_i in wurtzite GaN", "Capture at the (0/-1) level of Al_Ga in wurtzite GaN, alone and with a neighbouring defect", "Capture at the (0/-1) level of F_i in wurtzite GaN, alone and with a neighbouring defect"], "method": "Every value is calculated by DFT, and not measured, in our plane-wave PAW DFT code. Each is under its method's name: the screened hybrid HSE06; DD-r²SCAN, which is r²SCAN with a share of 1/ε∞ = 0.184 of unscreened exact exchange; the middle-range hybrid HISS; or plain r²SCAN, whose gap is too narrow. The cell has 156 sites, on r²SCAN's lattice, with one mean-value k-point and smooth cutoffs centred on 510 eV (HSE06 and HISS) and 570 eV (DD-r²SCAN and r²SCAN). Each charge's start came from a search of many sites, shapes and spins in r²SCAN and HSE06, on an earlier build. HSE06 relaxed those starts. To find two states that a downhill path joins, one charge's structure is then given the other charge and relaxed. Each method relaxed both states at those spins, and followed each along the line through the minima, with closed shells kept unpolarised. Lower electronic states were searched for at both minima's structures, and not at the other points. The points take a looser SCF tolerance than the default, which moved a test's energy by under 0.2 meV. Where the carrier leaves its orbital on the defect, the difference of the two curves is extended as a straight line. Levels have Kumagai and Oba's correction (Phys. Rev. B 89, 195205), and count from that method's own band edges. The ions beyond the cell are added, as a second vibration that a point charge displaces, to the relaxation energies, Huang–Rhys factors, light, barriers and cross-sections. Cross-sections follow Alkauskas, Yan and Van de Walle (Phys. Rev. B 90, 075202), on each method's anharmonic curves. All take HSE06's electron–phonon coupling with the bands within 26 meV of the edge, uncorrected for the cell's charge, and a point charge's Sommerfeld factor at HSE06's harmonic mean mass. That analysis is by our own code. There is no spin–orbit coupling, dispersion term, vibrational entropy or narrowing of the gap by vibrations.", "lab_check": {"result": "This kind missed most of the marks that were set before it was compared with measurements. Only its levels passed. The figures are HSE06's, mostly for Si, Ge and GaN, and no gate oxide or silicon nitride was checked.", "levels": "Passed in HSE06 and DD-r²SCAN, and missed in the other two. 55 of 57 were found, and missed by 0.13 eV on average (10% of the gap), and by up to 0.67. DD-r²SCAN's missed by 0.13, HISS's by 0.18 and r²SCAN's by 0.28. Differences within a host missed by 0.14 eV, which is 90% of their mean size, though those over 0.2 eV had the right sign in 93% of pairs. The only three in oxides (Ga₂O₃ and ZnO) were all about 0.4 eV too shallow (34 to 71% of their depth). HSE06's gaps of GaN and AlN are 8% too narrow, and the other hybrids' 5 to 16% too wide. Oxides' gaps may be further off.", "relaxation_energies": "Missed. 20 were too large by 0.17 eV on average (53% of the measured mean), as an offset and not a factor, and the other hybrids' were larger still. In GaN about 0.07 eV of that comes from how the measured ones are defined. Changes within a host were good to 28%, and those over 0.1 eV had the right sign in 96% of pairs. Ten phonon energies were 37% too low, largely as they leave out the ions beyond the cell.", "light": "Missed. All 16 energies were too low, by 0.45 eV on average (17%; DD-r²SCAN's missed by 12% and HISS's by 11%) and by up to 1.3 in ZnO, though changes over 0.2 eV within a host all had the right sign. Ten widths in GaN were within 11% on average, but their order was unreliable.", "cross_sections": "Missed badly. 30 of 44 got a value. The 16 that release under three times their relaxation energy were off by a median factor of 10, and by up to 10⁵. The other 14 were off by a median factor of about 6,000, and by up to 10¹⁰ or more, nearly all too low, as were all 7 at attractive centres.", "barriers": "Missed. The cross-sections' own had a value for only 11, which missed by 0.02 eV on average, or as much as their size. Of the 16 classical barriers on the curves, 8 were under 0.1 eV, and the rest were 0.12 to 2.3 eV. So a high barrier or a small cross-section here doesn't show that the real capture is slow."}, "known_error": "A random sample, of 69 levels of 25 defects, was repeated in HSE06 in a cell about twice as large, at one k-point. In gaps over 2 eV the levels moved by 0.3% of the gap on average, the relaxation energies by 1.5% of their mean and the barriers by 5% of theirs. In narrower gaps those were 1.3%, 7% and 27%, the last mostly in a few cases. Cross-sections typically moved under twofold, but at worst by over 10⁵ (in Ge). By the later, fuller set of those repeats, about one in nine distances between the minima, and one in seven Huang–Rhys factors, moved by 10% or more. Searching 26 crossings in all coordinates changed their barriers by about 20% of their mean, and lowered 5 by over 0.1 eV. In a small cell, VASP's HSE06 repeated 172 sums of the two relaxation energies to 0.3% of their mean in the wider gaps, and to 0.5% in the narrower. In one more it ended in another electronic state, and was 55% higher. A barrier that rests on an extended curve is rough. Searching 61 defects again, with three times the random moves, found a lower state at 7 of their 183 stable charges (4%).", "definitions": "Q is the mass-weighted distance along the straight line from the higher charge's minimum (x = 0) to the lower's (x = 1). A charge's relaxation energy is its energy at the other's structure above its own minimum. Its phonon energy is from the cell's curvature along Q about that minimum, and its Huang–Rhys factor counts the phonons in its relaxation. A barrier on the curves is the least classical energy at which the two states meet, with the carrier at its band's edge. Tunnelling or a crossing off the line can make a real activation energy far lower, and a repulsive centre's field adds to it. Marcus's is (released − λ)²/4λ, for the mean relaxation energy λ, where the two are within twofold. A capture is inverted if it releases more than the final charge's relaxation energy. Light's energies are vertical ones, between the level and that band's edge. They're given where they lie in the gap and both charges keep the carrier on the defect, and don't show that it glows. A width is at half height, for a Gaussian. It takes one vibration along the line for all those in the cell, and so is narrower than they would give wherever soft and stiff ones both take part. A cross-section is for direct capture by many phonons alone, into one final structure, and is the coefficient over √(3kT/m), with the density-of-states mass. It leaves out capture through excited or hydrogen-like states, other vibrations, Auger capture and light, so a real one can be far larger. The carrier is taken to be in its band, though many oxides trap holes by themselves. A host's atom between the sites, with an empty site beside it, has sometimes just swung aside by about 1 Å, with its bonds whole. A small v is a vacancy.", "notes_with_values_in_HSE06_unless_they_name_another_method": ["Some of these results are doubtful; see the notes after them."], "band_gap_eV": {"HSE06": 3.21, "DD-r²SCAN": 3.69, "HISS": 4.06, "r²SCAN": 2.36}, "level_above_valence_band_eV": {"HSE06": 0.69, "DD-r²SCAN": 0.97, "HISS": 1.17, "r²SCAN": 0.15}, "distance_between_the_minima_u½Å": {"HSE06": 5.46, "DD-r²SCAN": 5.34, "HISS": 5.39, "r²SCAN": 5.31}, "longest_move_of_an_atom_Å": {"HSE06": 0.66, "DD-r²SCAN": 0.65, "HISS": 0.66, "r²SCAN": 0.64}, "part_of_each_relaxation_energy_from_ions_beyond_the_cell_eV": 0.14, "states": [{"charge": 0, "net_spin_μB": 1, "structure_in_HSE06": "One Al lies 0.49 Å from a 4-fold site of Ga, with 1 F at 1.72 Å and 3 N at 1.87 to 1.88 Å. One F lies between the sites, with 1 Al at 1.72 Å, 5 N at 2.10 to 2.54 Å and 4 Ga at 2.41 to 2.43 Å. Those two atoms are 1.72 Å apart.", "relaxation_is_a_rough_one_from_an_extended_curve_in": "HSE06, DD-r²SCAN, HISS and r²SCAN", "relaxation_energy_eV": {"HSE06": 1.45, "DD-r²SCAN": 1.57, "HISS": 1.7, "r²SCAN": 1.18}, "phonon_energy_meV": {"HSE06": 25, "DD-r²SCAN": 26, "HISS": 26, "r²SCAN": 24}, "Huang_Rhys_factor": {"HSE06": 54.0, "DD-r²SCAN": 57.0, "HISS": 61.0, "r²SCAN": 45.0}}, {"charge": -1, "net_spin_μB": 0, "structure_in_HSE06": "One Al lies on a 4-fold site of Ga, with 1 F at 1.81 Å and 4 N at 1.95 to 1.98 Å. One F lies between the sites, with 1 Al at 1.81 Å, 4 Ga at 2.00 to 2.57 Å and 6 N at 2.27 to 2.44 Å. Those two atoms are 1.81 Å apart.", "relaxation_energy_eV": {"HSE06": 2.16, "DD-r²SCAN": 2.19, "HISS": 2.21, "r²SCAN": 2.1}, "phonon_energy_meV": {"HSE06": 50, "DD-r²SCAN": 50, "HISS": 49, "r²SCAN": 50}, "Huang_Rhys_factor": {"HSE06": 42.0, "DD-r²SCAN": 43.0, "HISS": 43.0, "r²SCAN": 41.0}}], "electron_capture": {"reaction": "Al_Ga–F_i(0) + e⁻ → Al_Ga–F_i(-1)", "centre": "neutral", "energy_released_eV": {"HSE06": 2.52, "DD-r²SCAN": 2.72, "HISS": 2.89, "r²SCAN": 2.21}, "barrier_on_the_curves_eV": {"r²SCAN": 0.01}, "Marcus's_barrier_eV": {"HSE06": 0.07, "DD-r²SCAN": 0.09, "HISS": 0.11, "r²SCAN": 0.05}, "emitted_light_eV": {"HSE06": 0.37, "DD-r²SCAN": 0.53, "HISS": 0.68, "r²SCAN": 0.11}, "its_width_at_0_K_eV": {"DD-r²SCAN": 0.36, "HISS": 0.36}, "doubts_on_the_cross_section": "In HSE06 and DD-r²SCAN the curves cross close to the minimum at which the coupling was taken, where a coupling that is linear in the move vanishes, so the cross-section may be off tenfold or more, mostly by being too small.", "direct_multiphonon_cross_section_at_300_K_cm²": {"HSE06": 1.6e-18, "DD-r²SCAN": 3.1e-19, "HISS": 4.5e-20}, "its_range_among_the_hybrids_in_decades": 1.6, "in_HSE06": {"coupling_eV_per_u½Å": 0.0057, "coupling_taken_at": "Al_Ga–F_i(0)", "Sommerfeld_factor_at_300_K": 1.0, "coefficient_at_300_K_cm³_per_s": 4.2e-11, "cross_section_cm²": {"150 K": 1.1e-18, "450 K": 2.3e-18}, "its_activation_energy_near_300_K_eV": 0.02}}, "hole_capture": {"reaction": "Al_Ga–F_i(-1) + h⁺ → Al_Ga–F_i(0)", "centre": "attractive", "energy_released_eV": {"HSE06": 0.69, "DD-r²SCAN": 0.97, "HISS": 1.17, "r²SCAN": 0.15}, "barrier_rests_on_an_extended_curve_in": "HSE06, DD-r²SCAN, HISS and r²SCAN", "Marcus's_barrier_eV": {"HSE06": 0.17, "DD-r²SCAN": 0.11, "HISS": 0.08, "r²SCAN": 0.34}, "absorbed_light_that_frees_the_carrier_eV": {"HSE06": 2.85, "DD-r²SCAN": 3.16, "HISS": 3.38, "r²SCAN": 2.26}, "doubts_on_the_cross_section": "The coupling along the line is very weak, as it is where symmetry forbids it, so other vibrations, or a band just past the edge, may carry the capture. An attractive centre often captures much faster through its hydrogen-like states.", "direct_multiphonon_cross_section_at_300_K_cm²": {"HSE06": 1e-18, "DD-r²SCAN": 2.6e-17, "HISS": 5e-17, "r²SCAN": 4.2e-22}, "its_range_among_the_hybrids_in_decades": 1.7, "in_HSE06": {"coupling_eV_per_u½Å": 0.0013, "coupling_taken_at": "Al_Ga–F_i(0)", "Sommerfeld_factor_at_300_K": 12.0, "coefficient_at_300_K_cm³_per_s": 1.1e-11, "cross_section_cm²": {"150 K": 2.1e-20, "450 K": 5.4e-18}, "its_activation_energy_near_300_K_eV": 0.12}}, "agreement_between_methods": {"the_level_lies": {"in the gap's lower half": "HSE06, DD-r²SCAN, HISS and r²SCAN"}, "the_lower_barrier_on_the_curves_is": {"the electron's": "HSE06 and r²SCAN", "the hole's": "DD-r²SCAN and HISS"}, "the_electron's_capture_is": {"inverted": "HSE06, DD-r²SCAN, HISS and r²SCAN"}, "the_hole's_capture_is": {"not inverted": "HSE06, DD-r²SCAN, HISS and r²SCAN"}, "range_of_λ_among_the_hybrids_as_percent_of_its_mean": 8}, "atoms_in_HSE06": {"orbital_that_takes_the_carrier": "By Löwdin's projections at x = 0.5 and one k-point, which can make like atoms differ, it has 63% on N4 (mostly p), 9% on N5 (mostly p) and 7% on F1 (mostly p), and 4% on the half of the atoms that is furthest from the defect.", "bonds_and_near_distances_that_change_most_Å_from_0_to_-1": ["N4–Al1 3.111 → 1.979", "Ga4–F1 2.433 → 2.002", "Ga3–F1 2.432 → 2.002", "Al1–F1 1.715 → 1.811", "N3–Al1 1.878 → 1.961", "N2–Al1 1.878 → 1.960"], "columns": "atom | place at x = 0, in Å from the defect's middle | move to x = 1, in Å | moments at x = 0 and 1, in μB | Bader charges likewise", "nearest_atoms": ["Al1 | 0.43 -0.25 -0.70 | 0.03 -0.02 0.51 | 0.01 0.00 | 2.50 2.50", "F1 | -0.43 0.25 0.70 | -0.55 0.32 -0.18 | 0.08 0.00 | -0.89 -0.91", "N1 | 2.05 -1.18 -0.85 | 0.01 -0.01 0.03 | 0.00 0.00 | -1.90 -1.85", "N2 | -1.09 -1.30 -1.04 | 0.06 -0.01 0.11 | 0.00 0.00 | -1.88 -1.85", "N3 | 0.58 1.59 -1.03 | 0.04 -0.05 0.11 | 0.00 0.00 | -1.88 -1.85", "N4 | 0.63 -0.36 2.40 | 0.02 -0.01 -0.63 | 0.69 0.00 | -1.24 -1.81", "Ga1 | -1.10 -1.25 2.47 | 0.06 0.03 -0.11 | 0.01 0.00 | 1.72 1.68", "Ga2 | 0.54 1.57 2.47 | 0.00 -0.07 -0.11 | 0.01 0.00 | 1.72 1.68", "Ga3 | -1.01 2.42 -0.22 | -0.03 0.00 0.00 | 0.00 0.00 | 1.72 1.75", "Ga4 | -2.61 -0.34 -0.23 | -0.01 0.02 0.00 | 0.00 0.00 | 1.72 1.75", "N5 | 2.18 -1.25 4.41 | -0.03 0.01 -0.05 | 0.07 0.00 | -1.67 -1.70"]}, "curves_in_HSE06": {"columns": "x | Q in u½Å | the cell's energy in eV above its own minimum, of Al_Ga–F_i(0) | of Al_Ga–F_i(-1). Brackets mark a point that the curve leaves out, as one charge's electrons are changing their state there or before it, and a dash one that wasn't obtained.", "points": ["-0.93 | -5.05 | 2.609 | 4.790", "-0.70 | -3.80 | 1.412 | 3.726", "-0.48 | -2.61 | 0.623 | 3.003", "-0.27 | -1.49 | 0.190 | 2.516", "0.00 | 0.00 | 0.000 | 2.014", "0.17 | 0.91 | 0.055 | 1.715", "0.33 | 1.82 | 0.195 | 1.372", "0.50 | 2.73 | 0.390 | 0.971", "0.67 | 3.64 | 0.605 | 0.543", "0.83 | 4.55 | (0.689) | 0.172", "1.00 | 5.46 | (0.552) | 0.000", "1.16 | 6.33 | (0.811) | 0.263", "1.23 | 6.73 | (1.183) | 0.636", "1.33 | 7.23 | (2.001) | 1.458", "1.41 | 7.67 | (3.212) | 2.673"]}, "host_crystal": {"primitive_cell_Å": ["3.1839 0.0000 0.0000", "-1.5920 2.7574 0.0000", "0.0000 0.0000 5.1846"], "supercell_matrix": [[3, -1, 1], [-2, -3, 2], [1, -2, -2]], "nearest_image_Å": 12.6, "means_over_directions_in_r²SCAN": {"optical_permittivity": 5.43, "static_permittivity": 9.95, "mean_longitudinal_optical_phonon_meV": 91}, "masses_of_one_band_and_valley_in_HSE06": {"electron": {"density_of_states": 0.2, "harmonic_mean": 0.2}, "hole": {"density_of_states": 1.4, "harmonic_mean": 0.51}}}, "notes_on_the_results": {"notes_with_values_in_HSE06_unless_they_name_another_method": ["Al_Ga–F_i(0) is never the lowest charge (a negative U), by at least 0.03 eV: +1 and -1 are equal at 0.72 eV from the valence band's edge.", "In HSE06, DD-r²SCAN, HISS and r²SCAN an atom moves by over 0.6 Å, so one straight vibration describes the change only roughly."]}, "run_times": ["HSE06 relaxation and search for lower electronic states in our DFT code, 3 runs (157 atoms): 23 to 28 s each on one H100.", "HSE06 in our DFT code: both charges' relaxations, the points of both curves, and the searches for lower electronic states (157 atoms): 237 s on one H100.", "HSE06 relaxation of the perfect supercell, and band edges in the primitive cell, in our DFT code (156 atoms): 16 s on one H200.", "HSE06 electron–phonon couplings with the band edges in our DFT code (157 atoms): 99 s on one H100.", "DD-r²SCAN in our DFT code: both charges' relaxations, the points of both curves, and the searches for lower electronic states (157 atoms): 310 s on one H100.", "DD-r²SCAN relaxation of the perfect supercell, and band edges in the primitive cell, in our DFT code (156 atoms): 23 s on one H200.", "HISS in our DFT code: both charges' relaxations, the points of both curves, and the searches for lower electronic states (157 atoms): 263 s on one H100.", "HISS relaxation of the perfect supercell, and band edges in the primitive cell, in our DFT code (156 atoms): 27 s on one H200.", "r²SCAN in our DFT code: both charges' relaxations, the points of both curves, and the searches for lower electronic states (157 atoms): 1,109 s on 32 vCPUs (AMD EPYC 9755).", "r²SCAN relaxation of the perfect supercell, and band edges in the primitive cell, in our DFT code (156 atoms): 24 s on 32 vCPUs (AMD EPYC)."]}